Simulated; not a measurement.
{"step": "Ru(dmbd)* → Ru(CH3C(CH)C(CH2)CH3)* + H*", "abbreviations": {"dmbd": "2,3-dimethylbutadiene, C6H10"}, "face": "Ru(10-11)", "about": "Part of a network of reactions for the thermal atomic layer deposition of Ru on itself. The slab was cut from the crystal at rev-vdW-DF2's lattice (a = 2.711, c = 4.276 Å), and is 6.5 Å thick, with its lowest 50% of atoms held. In rev-vdW-DF2 its surface energy is 10% above that of the lowest face that was tried, (0001). In rev-vdW-DF2's tests of this slab with Cl, CO and an adatom, a finer k-mesh than the energies' moved an energy of adsorption by up to 0.02 eV (1.0%), a wider cell (where the site was the same) by 0.008 eV (0.4%), and more held layers by 0.09 eV (4.8%), where the percentages are of those energies' mean size.", "method": "Plane-wave PAW DFT in our DFT code. rev-vdW-DF2 made the structures and vibrations, from starts that learned potentials proposed, and r²SCAN+rVV10, optB88-vdW and RPBE are single points on those structures. optB88-vdW is close kin to rev-vdW-DF2, so their agreement shows little, and RPBE has no dispersion, so it binds large fragments too weakly. A star marks what is adsorbed. Each fragment is alone in its cell on a clean face, where a film that grows is crowded and rough. Energies are electronic, with no zero-point energy unless they say so. The slab is Ru56, with its lowest 28 atoms held, in a cell of 0.93 nm² by 25 Å, with a dipole correction. Its k-mesh is 2×2 shifted for structures and 3×3 for energies, which are extrapolated from a Gaussian smearing of 0.2 eV. Each energy had a search for lower electronic states. rev-vdW-DF2's also tested for a magnet, and the other methods have spin only where it found one. Wavenumbers are with the slab held still, so by the reduced mass the stretch of a bond to one of its atoms is too low, by up to about half where that atom is much the lighter. Reactants and products are each at their lowest found, and apart, from runs that aren't among those timed here. Atoms count as bonded within 1.22 times the sum of their covalent radii plus 0.1 Å, and hollows of different stacking aren't told apart.", "search": "The learned potential PET-MAD began 18 scans and 40 guesses with the bonds half made, and refined the lowest, which it also tried at 24 other places. Another learned potential climbed from 32 copies of the lowest tops. DFT tried 3 of the lowest paths, and a lower one may exist. Moves between sites and conformers are taken to be faster than the step. One calculator jumped between all these structures, which is the likely cause of any warning on its trajectory's energy.", "known_errors": ["Against 15 barriers of small molecules on Ru, Rh, Ir and NiAl, derived from measurements (three are those of functionals that match molecular beams, one of them RPBE), the mean absolute error was 0.41 eV (46% of the mean size) in rev-vdW-DF2, 0.50 (55%) in r²SCAN+rVV10, 0.35 (39%) in optB88-vdW and 0.16 (18%) in RPBE. On average rev-vdW-DF2 put the 7 from the gas 0.56 eV (77%) too low, the 5 splittings on the surface 0.29 eV (31%) too low and the 3 recombinations 0.28 eV (22%) too high. In rev-vdW-DF2, 29 differences between them of over 0.2 eV (0.87 on average) were 58% off, and 86% had the right sign. So rev-vdW-DF2 missed our pass mark (0.2 eV and 25%, with differences under 50% off and 85% right in sign). RPBE met it. Trends between faces are barely tested. No measured case had a halogen, a precursor or a large ligand, or was on Mo or a silicide.", "In all 26 whole reactions that were checked against tabulated enthalpies (of metal halides, carbonyls and RuO₄), all four methods put the way from the gaseous precursor to the film too far uphill, by a mean 1.6 to 1.9 eV a molecule (47% to 57% of the mean size). Their spread doesn't show this error, and how it's shared among the steps is unknown.", "A random 162 steps were searched again on PET-MAD alone, about three times as hard and from another seed. In rev-vdW-DF2 its top was over 0.1 eV lower (about 14% of a typical barrier) in 24, and that much higher in 11. Only 10 of the lower ones were converged saddles that lead to the products, and those were at most 0.5 eV lower.", "As a test of the program alone, VASP made r²SCAN+rVV10 single points on the same structures for 1099 steps of smaller fragments without spin. Its barriers differed from our DFT code's by a mean 0.004 eV (0.6% of their mean size), and by at most 0.03."], "outcome": "The top is a saddle that was converged on DFT's forces, with a negative curvature along its mode. DFT relaxations from its two sides gave the structures before and after it. Those could stop at 0.05 eV/Å, so either may be a shelf and no true minimum.", "top_above_the_reactants_eV": {"rev-vdW-DF2": 0.47, "r²SCAN+rVV10": 0.46, "optB88-vdW": 0.55, "RPBE": 0.6, "range": "0.14 eV, 27% of their mean size (0.09 eV without RPBE)"}, "reaction_energy_eV": {"rev-vdW-DF2": -0.38, "r²SCAN+rVV10": -0.45, "optB88-vdW": -0.21, "RPBE": -0.28, "range": "0.24 eV, 73% of their mean size (0.24 eV without RPBE)", "signs": "agree"}, "rates": {"about": "By transition-state theory, at kT/h over the highest in free energy of the top and the two sides, with no tunnelling, diffusion or count of equivalent paths. Where two fragments meet, a constant is per site, and is to be multiplied by both coverages. The adsorbate's atoms vibrate harmonically on a rigid slab, with imaginary modes and those under 50 cm⁻¹ raised to that, which understates the entropy of what is loosely bound.", "°C": [200, 300, 400], "forward": {"rev-vdW-DF2_zero_point_change_to_the_top_eV": -0.15, "rev-vdW-DF2_prefactor_over_the_top_at_300_°C_per_s": "3.2e+12", "log10_rate_constant_per_s": {"rev-vdW-DF2": [9.0, 9.7, 10.2], "r²SCAN+rVV10": [9.1, 9.7, 10.2], "optB88-vdW": [8.1, 8.9, 9.5], "RPBE": [7.6, 8.5, 9.2], "range": [1.5, 1.2, 1.0], "range_without_RPBE": [1.0, 0.8, 0.7]}}, "backward": {"rev-vdW-DF2_zero_point_change_to_the_top_eV": 0.03, "rev-vdW-DF2_prefactor_over_the_top_at_300_°C_per_s": "9.3e+12", "log10_rate_constant_per_s": {"rev-vdW-DF2": [3.6, 5.3, 6.4], "r²SCAN+rVV10": [2.9, 4.7, 5.9], "optB88-vdW": [4.4, 5.9, 7.0], "RPBE": [3.2, 4.9, 6.2], "range": [1.5, 1.2, 1.1], "range_without_RPBE": [1.5, 1.2, 1.1]}}}, "in_rev-vdW-DF2": {"apart": {"Ru(dmbd)*": "Ru to 4 Ru; C to 2 Ru; C to 1 Ru", "Ru(CH3C(CH)C(CH2)CH3)*": "Ru to 4 Ru; C to 3 Ru; H to 1 Ru; C to 1 Ru", "H*": "H to 3 Ru"}, "along_the_path": {"before": {"eV_against_the_top_on_the_structures_mesh": -0.37, "parting_C2–H4_Å": 1.14, "bonded": "Ru to 4 Ru; C to 2 Ru; H to 1 Ru; C to 1 Ru"}, "top": {"eV_against_the_top_on_the_structures_mesh": 0.0, "parting_C2–H4_Å": 1.61, "bonded": "Ru to 4 Ru; C to 2 Ru; H to 1 Ru; C to 1 Ru"}, "after": {"eV_against_the_top_on_the_structures_mesh": -0.53, "parting_C2–H4_Å": 2.75, "bonded": "Ru to 4 Ru; C to 2 Ru; H to 2 Ru; C to 1 Ru"}}, "at_the_top": {"bonds_to_the_slab_Å": {"Ru1–Ru(s)": [2.38, 2.41, 2.6, 2.62], "C2–Ru(s)": [2.07, 2.18], "H4–Ru(s)": [1.67], "C5–Ru(s)": [2.24]}, "own_bonds_Å": {"C2–C5": 1.44, "C5–C6": 1.53, "Ru1–C10": 2.47, "C5–C10": 1.5, "Ru1–C11": 2.1, "C10–C11": 1.44, "C10–C14": 1.51}, "bader_charge_e": -0.37, "bader_charges_e": {"Ru1": 0.12, "C2": -0.28, "C5": -0.08, "C6": 0.02, "C10": -0.07, "C11": -0.19, "C14": 0.01}, "work_function_eV": {"clean": 5.2, "with_it": 4.16}, "d_band_centre_of_the_bonded_atoms_when_clean_eV": -1.38, "largest_move_of_a_slab_atom_Å": 0.14, "wavenumbers_cm-1": "814i 75 81 122 132 152 189 191 230 235 244 281 315 378 404 410 438 531 551 603 657 710 847 858 903 949 961 993 998 1037 1152 1195 1255 1304 1342 1348 1393 1400 1412 1423 1439 1809 2858 2892 2932 2962 2975 2985 2996 3021 3055", "structure_Å": "Ru1 0.00 0.00 1.44; C2 3.62 -1.24 1.65; H3 4.63 -1.25 2.07; H4 3.28 0.34 1.76; C5 2.68 -2.16 2.22; C6 3.26 -3.21 3.17; H7 3.16 -2.87 4.22; H8 2.74 -4.18 3.08; H9 4.32 -3.39 2.95; C10 1.26 -1.82 2.54; C11 0.95 -0.58 3.21; H12 1.76 0.12 3.43; H13 0.15 -0.62 3.97; C14 0.36 -2.99 2.87; H15 0.48 -3.83 2.17; H16 -0.70 -2.70 2.86; H17 0.59 -3.36 3.89; Ru(s) 0.90 1.49 -0.24; Ru(s) 0.90 -1.45 -0.22; Ru(s) -1.73 -1.37 0.06; Ru(s) -1.73 1.42 0.08; Ru(s) 3.18 -2.71 0.11; Ru(s) 3.16 0.08 0.12"}}, "run_times": ["a search for a fragment's poses with the learned potential PET-MAD (73 atoms): 551 s on 16 vCPUs (AMD EPYC).", "a search for a step's saddles with the learned potential PET-MAD (73 atoms): 1,411 s on 16 vCPUs (Intel Xeon).", "rev-vdW-DF2 search for a saddle and its ends in our DFT code, with the learned potential PET-MAD choosing the steps (73 atoms): 738 s on 16 vCPUs (Intel Xeon).", "rev-vdW-DF2 relaxation of a slab in our DFT code (56 atoms): 27 s on 16 vCPUs (AMD EPYC).", "rev-vdW-DF2 single point on a slab in our DFT code, with a search for lower electronic states, 3 runs (56 to 73 atoms): 19 to 392 s each on 16 vCPUs (AMD EPYC, Intel Xeon).", "r²SCAN+rVV10 single point on a slab in our DFT code, with a search for lower electronic states, 2 runs (56 to 73 atoms): 107 to 116 s each on 16 vCPUs (AMD EPYC).", "optB88-vdW single point on a slab in our DFT code, with a search for lower electronic states, 2 runs (56 to 73 atoms): 49 to 68 s each on 16 vCPUs (AMD EPYC, Intel Xeon).", "RPBE single point on a slab in our DFT code, with a search for lower electronic states, 2 runs (56 to 73 atoms): 29 to 124 s each on 16 vCPUs (AMD EPYC, Intel Xeon).", "searches for saddles and their ends with a learned potential, and not DFT (73 atoms): 16 s on one shared H100.", "rev-vdW-DF2 force constants of an adsorbate by finite differences in our DFT code, 3 runs (73 atoms): 457 to 1,832 s each on 16 vCPUs (AMD EPYC, Intel Xeon)."]}